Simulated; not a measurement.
{"formula": "CaGdCuSe2S", "space_group": "Cmcm", "property": "magnetocrystalline anisotropy and orbital moments", "method": {"name": "r²SCAN with spin–orbit coupling, in the projected form, by second variation, and then self-consistently, without the spins' canting", "program": "dft", "known_error": "On insulators of Gd and Eu in our tests, the results that passed our checks missed the measured anisotropy by up to 0.4 meV for each such atom. r²SCAN has no unique form for spins that can tilt. On 60 random magnets with small cells, in the DFT code but with older PAW data and coarser k-meshes, the spin–orbit part in its multicollinear form, which we trust less, differed from the projected form's by a median of 21%, and had the other sign for 6."}, "notes": ["These values belong to the calculated collinear order, which may well not be the real one, and another order would have others.", "A half-filled f shell has next to no orbital moment, so its own anisotropy is small. In our tests on gadolinium and on compounds of it and of europium, the results that passed our checks missed the measured anisotropy by up to 0.4 meV for each such atom in insulators, in r²SCAN, and by up to 1.8 in metals, in PBEsol.", "The anisotropy is for 0 K, and includes the dipolar energy. We haven't tested the orbital moments against measurements.", "The remaining notes are on the crystal's structure and ground state.", "The gap in r²SCAN is typically 20 to 30% too narrow, by our tests.", "r²SCAN can choose the wrong magnetic order, or give one to a crystal that really has none."], "caution": "The crystal's structure or ground state is in some doubt; see the notes after the results.", "structure": {"cell": {"a": 3.972, "b": 12.999, "c": 10.421}, "sites": [["Ca", "4c", 0, 0.2578, 0.25], ["Gd", "4a", 0, 0, 0], ["Cu", "4c", 0, 0.5211, 0.25], ["Se", "8f", 0, 0.3537, 0.5746], ["S", "4c", 0, 0.9199, 0.25]], "relaxed_in": "r²SCAN", "starting_structure": "a calculated one from the Open Quantum Materials Database"}, "values": {"anisotropy_constant_MJ_per_m3": 0.018, "anisotropy_energy_meV_per_magnetic_atom": 0.015, "easy_axis": "a", "hard_axis": "c", "direction_is_clear_of_the_known_error": false, "orbital_moments_μB": {"spins along a": {"Gd": 0.022}, "spins along b": {"Gd": 0.022}}}, "ground_state": {"method": "r²SCAN", "program": "dft", "energy_above_hull_meV_per_atom": 8, "magnetic_order": "antiferromagnetic", "kind_of_order_is_decided_in_this_method": false}, "notes_on_the_results": {"notes": ["In the calculated order, spins are parallel out to 3.97 Å, and opposed in all of the Gd–Gd pairs at 5.21 Å and in all at 6.55 Å. The real crystal's pattern can be another.", "Spin–orbit coupling is added to the collinear state by second variation, and then self-consistently. In r²SCAN the spin moments within atomic spheres are Gd ±6.97 μB. Without spin–orbit coupling, and on a rough k-mesh, the gap is about 1.3 eV. With the coupling, the narrowest in the self-consistent runs is 1.26 eV.", "The easiest direction comes out as a. Spins along b cost 0.0150 meV per magnetic atom more, and along c, the hardest, 0.0443. The barrier between the first two is K = 0.0178 MJ/m³, to within about 0.0004 from the k-points and their smearing. K is less than semilocal functionals can miss by for half-filled f shells, so which direction is easier isn't settled.", "In meV per magnetic atom, the energy along b less that along a is made of −0.082 from spin–orbit coupling in second variation, +0.002 from making it self-consistent and +0.094 from the dipolar fields between the atoms (without a sample's shape). Half the change in each element's spin–orbit energy is Ca −0.001, Gd −0.063, Cu +0.022, Se −0.040, S +0.003. That splits what two elements cause together equally between them, and would add up to the first part if second order were exact.", "Orbital moments are means over a site's atoms, projected on orthogonalised (Löwdin) atomic orbitals, in second variation, and positive where parallel to the atom's spin.", "The dipolar part is summed over the spin density of the run without spin–orbit coupling. It leaves out each atom's field on itself, taking an atom to be all the points that lie nearest to it.", "In its projected form, r²SCAN sees the spin density only along the direction that is being tested, so a tilt of the spins away from that direction has no exchange field. Symmetry lets the spins cant when they lie along some of these directions. The projected form leaves out the energy of that canting, which can exceed the whole anisotropy, and reverse its sign. Second variation in the multicollinear form, which includes canting but can also give an ion a false anisotropy, above all one of spin ½, would make the whole energy along b less that along a +0.0053 meV per magnetic atom, in place of +0.0150.", "The finest k-mesh has 384 points, with a smearing of 0.05 eV. The directions are compared by their free energies at that smearing. The PAW data and the cutoff, of 495 eV, are the defaults of the DFT code.", "The remaining notes are on the crystal's structure and ground state.", "The magnetic order is undecided, since the lowest states are too close to rank with confidence.", "The gap depends on the order: in r²SCAN and on the same k-points, another state, with a net moment of 7.0 μB per formula unit, has a gap that is 0.23 eV narrower."]}, "run_times": {"this_property": ["r²SCAN single point (12 atoms, 48 k-points, spin-polarised): 10 s on 16 vCPUs (Intel Xeon).", "NumPy and SciPy, dipolar sum over the spin density: 4 s on 16 vCPUs (Intel Xeon).", "r²SCAN single point with force-theorem magnetic anisotropy, continued from the converged state, 2 runs (12 atoms, 48 k-points, spin-polarised): 22 s and 72 s (384-point k-mesh for the non-self-consistent bands) on 16 vCPUs (Intel Xeon).", "r²SCAN+SOC single point, 3 runs (12 atoms, 384 k-points, non-collinear): 90 s to 1.7 min each on 16 vCPUs (Intel Xeon), summing to 4.7 min.", "r²SCAN single point with force-theorem magnetic anisotropy (12 atoms, 48 k-points, 384-point k-mesh for the non-self-consistent bands, spin-polarised): 1.7 min on 16 vCPUs (Intel Xeon).", "Together these used 2.2 vCPU-hours."]}}